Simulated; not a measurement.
{"formula": "LaPt2GaGe", "space_group": "P4/nmm", "property": "electric field gradients and quadrupole couplings", "method": {"name": "r²SCAN", "program": "our DFT code", "known_error": "In our tests on 74 crystals, 83 quadrupole couplings of various elements lay typically 10% from the measured ones, and within 25% four times in five, though small ones can be far off."}, "notes": ["The gradients are for atoms at rest. Vzz is the tensor's principal value of largest size. A coupling is the size of eQVzz/h, for the isotope's tabulated quadrupole moment Q (Stone, IAEA, INDC(NDS)-0833, 2021). A site's number counts its element's sites in the structure's order. The gradients are calculated with harder PAW data than usual, which can change the gradients at elements other than Pt by about a tenth.", "Spin–orbit coupling is left out, which can move the gradients at and beside Pt. In our tests it moved some heavy elements' by next to nothing, and Bi's in Bi₂Se₃ by over half."], "caution": "Some of these results are doubtful; see the notes after them.", "structure": {"origin_choice": 2, "cell": {"a": 4.359, "c": 10.25}, "sites": [["La", "2c", 0.25, 0.25, 0.2531], ["Pt", "2a", 0.75, 0.25, 0], ["Pt", "2c", 0.25, 0.25, 0.6311], ["Ga", "2b", 0.75, 0.25, 0.5], ["Ge", "2c", 0.25, 0.25, 0.8716]], "relaxed_in": "r²SCAN", "starting_structure": "a calculated one from the Open Quantum Materials Database"}, "values": {"sites": {"La": {"Vzz_1e21_V_per_m2": 4.58, "asymmetry": 0.0, "isotope": "139La", "quadrupole_coupling_size_MHz": 22.8, "highest_NQR_line_MHz": 4.89}, "Ga": {"Vzz_1e21_V_per_m2": -2.17, "asymmetry": 0.0, "isotope": "69Ga", "quadrupole_coupling_size_MHz": 8.99, "highest_NQR_line_MHz": 4.49}, "Ge": {"Vzz_1e21_V_per_m2": -1.48, "asymmetry": 0.0, "isotope": "73Ge", "quadrupole_coupling_size_MHz": 7.03, "highest_NQR_line_MHz": 1.17}}}, "ground_state": {"method": "r²SCAN", "program": "our DFT code", "energy_above_hull_meV_per_atom": 1, "magnetic_order": "none"}, "notes_on_the_results": {"notes": ["At Pt2, a coarser mesh of k-points changes the gradient by 10%.", "By Löwdin's projections, Pt1's d orbitals hold 9.00 electrons, and dxy + dx²−y² − (dxz + dyz)/2 − dz² is 0.00, with z along the axis of Vzz; Pt2's d orbitals hold 8.97 electrons, and dxy + dx²−y² − (dxz + dyz)/2 − dz² is 0.00, with z along the axis of Vzz. These counts move charge from anions to cations, so they compare only between sites with like neighbours, and to about 0.03 electron. A positive imbalance makes Vzz more positive, but uneven p orbitals, which aren't counted, often outweigh it.", "The gradient at Pt1 and Pt2 is what is left of large parts that cancel. In our repeats of gradients over 0.3 × 10²¹ V/m² that passed our other checks, our DFT code's and VASP's sizes differed by over a quarter at 3 of 36 sites of Pd and 12 of 55 of Pt.", "At La, Ga and Ge, a coarser mesh of k-points may change the gradient by up to a quarter, or by 0.04 × 10²¹ V/m² where it is small."]}, "run_times": {"this_property": ["Our DFT code, r²SCAN single point with electric field gradients (10 atoms, 2,028 k-points, 800 eV cutoff): 75 s on 16 vCPUs (AMD EPYC).", "Our DFT code, r²SCAN single point with electric field gradients (10 atoms, 968 k-points, 800 eV cutoff): 2.2 min on 4 vCPUs (AMD EPYC).", "Our DFT code, r²SCAN single point (10 atoms, 432 k-points): 28 s on 4 vCPUs (AMD EPYC).", "Together these used 31 vCPU-minutes."]}}